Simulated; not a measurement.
{"formula": "Sr2(NO3)(OH)3", "space_group": "P-62m", "property": "point defect", "of": {"defect": "Y on Sr's site"}, "method": {"name": "r²SCAN supercell at one k-point, searched from several starting structures in PBEsol, corrected for its size, and set against HSE06's band edges", "program": "VASP 6.6.1, with our DFT code for the band edges and the permittivity, and pydefect 0.10.1 for the correction"}, "notes": ["Charges from +1 to −1 were calculated, in a supercell of 72 atoms whose images lie 9.7 Å apart. There, at one mean-value k-point, away from Γ, VASP relaxed ten defect structures with PBEsol, and then, with r²SCAN, the best at each charge that the defect held. A relaxation stops, often at its first step in the second functional, once it is predicted to gain under 4 meV more in the first or 8 meV in the second, and that gain is counted. One that runs out of steps may have up to 50 meV left. The size correction (after Kumagai and Oba) uses a static permittivity of 7.8 to 8.8 by axis.", "Only the nearest neighbours are listed, so longer bonds may be left out. Where Y has a partly filled d shell, its levels are less sure, since r²SCAN misplaces such a shell. HSE06 often makes so wide a gap too narrow, by a few tenths of an eV or, in the widest, by over 2 eV, so levels may lie further from one edge or both than is given, and one just inside the true gap may be missed. The edges' error also passes into the formation energies of charged states, and of those with a shallow or localised carrier.", "The remaining notes are on the crystal's structure and ground state.", "The gap in r²SCAN is typically 20 to 30% too narrow, by our tests."], "caution": "Some of these results are doubtful; see the notes after them.", "values": {"host_band_gap_eV": 4.74, "stable_charges": [1, 0], "further_charges_may_be_stable": true, "transition_levels": [{"charges": "+1/0", "above_valence_band_eV": null, "below_conduction_band_eV": null}], "formation_energy_with_fermi_level_at_valence_band_top_eV": {"+1": -1.47, "0": null}, "formation_energy_with_fermi_level_in_mid_gap_eV": 0.9, "growth_for_these_energies": {"chemical_potentials_from_elements_at_0_K_eV": {"Y": -8.81, "Sr": -5.34}, "in_equilibrium_with": ["N₂ gas at 1000 K and 1 bar", "solid Sr(OH)₂ from the Materials Project", "solid SrO from the Materials Project", "solid SrY₂O₄ from the Materials Project"]}, "unpaired_electrons": {"+1": 0, "0": 1}}, "structure": {"cell": {"a": 6.596, "c": 3.555}, "sites": [["Sr", "2c", "1/3", "2/3", 0], ["N", "1a", 0, 0, 0], ["H", "3g", 0.3082, 0, 0.5], ["O", "3f", 0.8102, 0, 0], ["O", "3g", 0.4543, 0, 0.5]], "relaxed_in": "r²SCAN", "starting_structure": "a measured one from the Crystallography Open Database"}, "ground_state": {"method": "r²SCAN", "program": "our DFT code", "energy_above_hull_meV_per_atom": 0, "magnetic_order": "none"}, "notes_on_the_results": {"notes": ["Aligned by the mean electrostatic potential, HSE06's valence-band top lies 0.85 eV below r²SCAN's, and its conduction-band bottom 0.59 eV above r²SCAN's, whose gap is 3.30 eV with the supercell's settings. Unless it is said below, a deep level stays put while those edges move, so its depth changes by that edge's shift.", "It isn't known whether the defect can turn negative.", "At a charge of +1, it has 9 O at 2.39 to 2.77 Å and 6 H at 2.76 Å, where Sr had 9 O at 2.62 to 2.80 Å and 6 H at 2.90 Å. At a charge of 0 the defect has the localised electron. 34% of its orbital is on one N, with 61% in all on three O nearby. The N's 3 bonds to O, of 1.26 Å, lengthen by 0.07 Å. The N moves 0.27 Å out of the plane of those three.", "By these energies the crystal can't form from H₂, N₂ and O₂ at 1000 K and 1 bar (−0.71 eV for H, −1.03 eV for N and −1.10 eV for O), so the growth that needs the least of those gases is taken, whether or not it is the best.", "The following capture's numbers are only for information, and aren't settled, since the energy of one of its two charges isn't. At a charge of 0 the defect can capture a hole from the valence-band top, which frees 3.05 eV. The atoms then move, by 2.3 amu^½ Å in mass-weighted distance, and give 1.82 eV to phonons, so the emission peaks at 1.23 eV. Of that relaxation, 0.41 eV is the correction for the cell's size, mostly for the ions' polarisation beyond it. The motion and its forces are only those within the cell. By the forces that set off that motion, the phonons' mean energy is 94 meV, and so the Huang–Rhys factor is 19. That makes the band 0.97 eV wide at half its height in the cold, and 1.00 eV at 300 K. The two states' parabolas cross 0.21 eV up, which is the classical barrier to capture without light. Any error in HSE06's gap passes into these energies.", "At a charge of −1 the extra electrons spread widely from each of the search's usual starting structures that settled in PBEsol, whose conduction band lies too low. So four distorted starting structures were relaxed again at a k-point where that band lies 0.13 eV higher. None gave a settled structure with those electrons localised in the gap. A DX centre isn't ruled out.", "At a charge of 0 the electron is loosely trapped. In our tests such ones came out up to 1.1 eV deeper than in HSE06, so that charge's energy and levels aren't settled.", "These numbers aren't settled, and are only for information. With the Fermi level at the valence-band top, the formation energy came out at 1.58 eV at a charge of 0. A localised carrier's energy is from an orbital of the distorted cell without it, and moves with its band edge from r²SCAN to HSE06. Counted from the valence-band top, the runs put the level (+1/0) at 3.05 eV.", "With the Fermi level less than 1.47 eV above the valence-band top its energy is below zero, so it would form until it had pushed the Fermi level back."], "on_the_method": {"known_error": "Twenty donors' levels were 0.15 eV from measured ones on average, but the seven deeper than 0.1 eV were 0.4 off and the worst 1.4; formation energies were 0.5 eV off for Schottky and Frenkel pairs, nearly all in halides, and a like calculation of neutral oxygen vacancies was 0.8 eV off."}}, "run_times": {"this_property": ["Our DFT code, r²SCAN single point (12 atoms, 112 k-points): 6 s on 4 vCPUs (AMD EPYC).", "Our DFT code, HSE06 single point with band energies (12 atoms, 54 k-points, bands at 2 k-points): 23 s on 16 vCPUs (AMD EPYC).", "Our DFT code, r²SCAN single point with band energies (12 atoms, 200 k-points, bands at 4 k-points): 7 s on 4 vCPUs (AMD EPYC).", "Our DFT code, r²SCAN DFPT Γ-point phonons, permittivity and Born charges with their ground state (12 atoms, 112 k-points, further k-points of its own for the field's response): 17 s on 16 vCPUs (AMD EPYC).", "pydefect, finite-size charge corrections, 13 runs: 2 to 4 s each on 4 vCPUs, summing to 34 s.", "Its runs, timed or not, include those on the perfect crystal, and any on an element, but not those behind its hull of competing phases."]}}